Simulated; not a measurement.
{"kind": "the pinning of a ferroelectric domain wall by a point defect", "material": "ZrO₂", "phase": "the polar orthorhombic phase (Pca2₁), with its long axis a, its polar and spacer layers of oxygen stacked along b, and its polar axis c. Its non-polar parent is taken as the cubic fluorite", "condition": "on its own relaxed lattice", "wall": "180° wall on (010), with the tetragonal pattern reversed and the polar layers in register, which is locally Pbca", "domains": "B is A under the operation (a,b,−c) about a cation's site of the cubic fluorite. The tetragonal pattern is the oxygen columns' alternating shift along a.", "route": "As the wall moves, the threefold oxygens pass through the cations' plane, into the next tetrahedron along c. A layer that is half switched shears towards the monoclinic phase, and isn't counted as a form of this wall.", "defect": "La in place of Zr paired with a vacancy of O, with a charge of +1", "site": "at (0, 0, 0) and (0.25, −0.25, 0.25) of the non-polar parent's cell. The oxygen's site has 3 cation neighbours in A and 3 in B", "method": "Plane-wave PAW DFT at 0 K, with no applied field and no zero-point energy, in our DFT code, whose builds are named with the runs below. The main method is r²SCAN+rVV10, on whose forces the structures were relaxed. The periodic cell has 168 sites and two walls, and is 35 Å long. Its vectors are held at the clean cell's, midway through a step. The defect repeats every 7.3 Å along the wall, one to 54 Å², and every energy is for that area. A uniform background balances its charge, with no correction. Its images make a charged sheet, whose field can attract a wall that is more polarisable than a domain. One wall was put at 4 places, 5.1 Å apart. At each, the defect began on its own site, wherever the switching had carried that, and its diffusion wasn't searched. Deep in a domain the defect lies 12.0 Å or more from either wall. Each time DFT relaxed it, the learned potential PET-MAD then relaxed 11 shaken copies, and DFT tried the lowest other forms that it found, and those from the wall's other places, if any. PET-MAD also relaxed up to 22 starts each time with one nearby oxygen moved by about 1 Å. DFT tried up to three low forms from those, and any like forms from the other places, short of a hop, which lowered none of the structures. Switching carries one part of the defect along, and a wall that leaves it behind wasn't calculated. A wall's stated distance leaves out any slide or lean of under a fifth of a step. At its lowest place, the host's moves and any empty site count from a clean cell whose wall lies only about there, which can shift them by 0.1 Å or more. A climbing elastic band joins each place to the next. It began on the clean wall's path, and on another too where PET-MAD found a lower one from other orders of the moving rows. The values in r²SCAN, PBEsol, LDA and HSE06 are single points on the main method's structures, stretched to each one's own lattice, which tend to agree better than separate relaxations would. Our DFT code's energies are on a shifted 2×2×1 k-mesh, at a cutoff of 540 eV (510 in HSE06). Its search for lower electronic states was on for each of those points, which were closed shells, without spin.", "numerical_checks": "For 55 cases in AlN, GaN and ZnO, a cell of 1.5 or 2 times the area, with longer columns, changed 54 bindings by 0.012 eV on average (7% of their mean size, and 0.15 eV at most, though some under 0.04 eV rose by half or more), and one by 0.22 eV, or 46% (GaN's N vacancy with a charge of +3, which took another form in the wider cell). But the barrier through the defect, less the clean wall's, fell in 46 of the 47 that have one, on average by about 100% of its mean size, and in nine enough to change its sign. For three defects in PbTiO₃, at 2.25 times the area, those two changes were 27% and 87%. For six at HfO₂'s Pbca wall, at twice the area, they were 7% and 104%, and for a charged vacancy the second changed sign. At another of HfO₂'s (010) walls three bindings fell by 8 to 38%, most for a charged vacancy that had held the wall partway through a step. So barriers, and such bindings, hold only for the cell that is named. Other walls of fluorites, and the niobates, hadn't been compared so. In 16 cases VASP's bindings on the same structures differed by 4% on average. Three times as many shaken copies changed none of 15 defects in AlN, HfO₂ and PbTiO₃ by over 1 meV, but shakes can miss a lower form altogether. Only fluorites can have had such starts, and the method says if they did. ", "series": ["The 180° wall on (010), with the tetragonal pattern reversed and the polar layers in register, which is locally Pbca, moving so that the threefold oxygens pass through the cations' plane, into the next tetrahedron along c, in ZrO₂, on its own relaxed lattice, with a defect at (0, 0, 0) and (0.25, −0.25, 0.25) of the non-polar parent's cell, in a supercell of 168 sites, changing the defect", "The 180° wall on (010), with the tetragonal pattern reversed and the polar layers in register, which is locally Pbca, moving so that the threefold oxygens pass through the cations' plane, into the next tetrahedron along c, with La in place of a cation paired with a vacancy of O, with a charge of +1, at (0, 0, 0) and (0.25, −0.25, 0.25) of the non-polar parent's cell, in a supercell of 168 sites, changing the crystal"], "lab_check": "No measured wall energy, barrier or binding energy was found for HfO₂ or ZrO₂, so these values are unchecked. Of the first twelve 180° walls calculated in Hf₀.₅Zr₀.₅O₂, the main method's lowest is the one that is locally Pbca, which is the one that has been imaged (PMC8814215). That is a weak test, since earlier calculations agree. A preprint's line scans find more La at two of HfO₂'s walls than in the domains (arXiv:2603.15041), and our mark, set beforehand, was that La paired with a vacancy binds by over 0.05 eV at more than half of the walls. It does so at four of the six that were calculated, one of them by only 0.07 eV, and the other two give no binding, since the vacancy hops. That too is weak, as it tests only a sign, and our rule for telling a hop was settled after those runs.", "doubts": ["Some of these results are doubtful; see the notes after them."], "frame": "The wall lies in the xy plane, with the domain A above it and B below, and a step moves it upwards, so that B grows. From the non-polar parent, A's cations are shifted against its anions towards +x, and B's towards −x, and at a 90° wall both towards +z as well. A row is a line of atoms along x.", "meanings": "The binding energy is how far the lowest of the wall's places lies below the defect deep in the domain that it prefers. It's about zero or negative for a defect that repels the wall. It's counted from the named site, and another may be far lower even in a domain. The highest climb is the largest rise from any place to a later one as the wall passes, where steps beyond those calculated are taken to have the clean barrier.", "binding_energy_eV": {"r²SCAN+rVV10": 0.072, "r²SCAN": 0.07, "PBEsol": 0.065, "LDA": 0.061, "HSE06": 0.063}, "energy_deep_in_B_less_that_deep_in_A_eV": {"r²SCAN+rVV10": 0.001, "r²SCAN": 0.002, "PBEsol": 0.001, "LDA": 0.001, "HSE06": 0.003}, "clean_wall's_barrier_eV": {"r²SCAN+rVV10": 0.656, "r²SCAN": 0.688, "PBEsol": 0.65, "LDA": 0.69, "HSE06": 0.768}, "barrier_of_the_step_through_the_defect_upwards_and_downwards_eV": {"r²SCAN+rVV10": [0.823, 0.647], "r²SCAN": [0.82, 0.655], "PBEsol": [0.794, 0.64], "LDA": [0.858, 0.703], "HSE06": [0.851, 0.698]}, "highest_climb_to_pass_the_defect_upwards_and_downwards_eV": {"r²SCAN+rVV10": [0.891, 0.818], "r²SCAN": [0.92, 0.848], "PBEsol": [0.863, 0.797], "LDA": [0.899, 0.837], "HSE06": [0.995, 0.928]}, "agreement": "The methods agree on the sign of the defect's binding energy to the wall, and span 15% of the largest value. The methods agree on the sign of the barrier of the step through the defect, as the mean of its two directions, less the clean wall's, and span 92% of the largest value. The methods agree on the sign of the highest climb to pass the defect, in the harder direction, less the clean wall's barrier, and span 11% of the largest value.", "as_the_wall_passes": {"states": ["defect deep in A", "wall 8.2 Å below the pair's middle", "top of band 1", "wall 3.2 Å below the pair's middle", "top of band 2", "wall 1.9 Å above the pair's middle", "top of band 3", "wall 6.9 Å above the pair's middle", "defect deep in B"], "energies_eV": {"r²SCAN+rVV10": [0.0, -0.013, 0.63, -0.072, 0.751, 0.104, 0.819, 0.025, 0.001], "r²SCAN": [0.0, -0.015, 0.664, -0.07, 0.75, 0.095, 0.85, 0.03, 0.002], "PBEsol": [0.0, -0.012, 0.623, -0.065, 0.729, 0.088, 0.798, 0.027, 0.001], "LDA": [0.0, -0.011, 0.66, -0.061, 0.797, 0.094, 0.838, 0.025, 0.001], "HSE06": [0.0, -0.015, 0.747, -0.063, 0.788, 0.09, 0.932, 0.036, 0.003]}}, "in_r²SCAN+rVV10": {"clean_wall_energy_mJ_per_m2": -23, "single_domain": {"lattice_Å": {"a": 5.271, "b": 5.06, "c": 5.083}, "change_of_polarisation_as_the_wall_passes_by_Berry_phases_µC_per_cm2": 132.8}, "deep_in_A": {"La in place of Zr": {"distances_to_the_nearest_counter_ions_Å": [2.21, 2.25, 2.36, 2.38, 2.4, 2.44, 3.02, 3.17], "Bader_charge": 2.12}, "a vacancy of O": {"distances_of_the_nearest_counter_ions_from_the_empty_site_Å": [2.18, 2.35, 2.38, 3.3]}, "from_the_first_part_to_the_second_Å": [0.7, 1.85, -0.92], "furthest_move_of_a_host_atom": "O, by 0.31 Å"}, "deep_in_B": {"La in place of Zr": {"distances_to_the_nearest_counter_ions_Å": [2.21, 2.25, 2.36, 2.38, 2.4, 2.44, 3.03, 3.15], "Bader_charge": 2.12}, "a vacancy of O": {"distances_of_the_nearest_counter_ions_from_the_empty_site_Å": [2.19, 2.34, 2.39, 3.29]}, "from_the_first_part_to_the_second_Å": [-0.7, 1.85, -0.93], "furthest_move_of_a_host_atom": "O, by 0.31 Å"}, "at_the_lowest_of_the_wall's_places": {"La in place of Zr": {"distances_to_the_nearest_counter_ions_Å": [2.21, 2.25, 2.37, 2.39, 2.43, 2.43, 3.07, 3.13], "Bader_charge": 2.12}, "a vacancy of O": {"distances_of_the_nearest_counter_ions_from_the_empty_site_Å": [2.18, 2.35, 2.42, 3.35]}, "from_the_first_part_to_the_second_Å": [0.63, 1.89, -0.91], "furthest_move_of_a_host_atom": "Zr, by 0.32 Å"}}, "from_the_last_filled_level_to_the_first_empty_one_on_the_k-mesh_deep_in_A_deep_in_B_and_at_the_lowest_place_eV": {"about": "The charged sheet bends the bands across this cell, which can narrow these by 1 eV or more, and in a squat cell its images can widen them. So they're neither the crystal's gap nor a lone defect's level.", "r²SCAN+rVV10": [3.44, 3.43, 3.32], "HSE06": [4.51, 4.5, 4.4], "with_the_walls_and_no_defect": {"r²SCAN+rVV10": 4.53, "HSE06": 5.66}}, "structure_in_r²SCAN+rVV10": {"about": "The atoms within 3.9 Å of the first-named part of the defect at the lowest of the wall's places, in Å from it.", "atoms": ["La 0.000 0.000 0.000", "O 0.623 -0.732 -1.993", "O -1.314 -1.371 1.212", "O 1.343 1.295 1.461", "O 1.301 -1.603 1.197", "O -2.113 0.684 -0.981", "O -1.335 1.408 1.470", "O 2.862 0.659 -0.906", "O -1.853 -1.962 -1.595", "O 0.477 -3.362 -0.891", "Zr -2.601 2.386 0.093", "Zr 2.543 -0.242 2.478", "Zr -2.554 -0.218 2.512", "O 0.698 -0.753 3.445", "Zr 0.009 -2.588 2.540", "Zr 2.695 2.443 0.212", "Zr 0.001 2.724 2.458", "Zr 2.487 -0.252 -2.694", "Zr -2.388 -2.828 0.212", "Zr -0.045 -2.561 -2.723", "Zr -2.597 -0.282 -2.680", "Zr 2.482 -2.886 0.093"]}, "notes_on_the_results": {"doubts": ["Deep in A the search also found a form that is 0.84 eV lower in r²SCAN+rVV10. It isn't counted, since an atom had hopped or too much of the host had moved, so the form that is counted is only metastable.", "Deep in B the search also found a form that is 0.84 eV lower in r²SCAN+rVV10. It isn't counted, since an atom had hopped or too much of the host had moved, so the form that is counted is only metastable."]}, "run_times": ["r²SCAN+rVV10 relaxation of the unit cell in our DFT code, with starts or steps proposed by the learned potential PET-MAD, and its Berry phases (12 atoms): 42 s on 8 vCPUs (AMD EPYC).", "r²SCAN+rVV10 relaxations and elastic bands of a clean wall in our DFT code, with starts or steps proposed by the learned potential PET-MAD and a rough term for long-range fields (84 atoms): 971 s on 16 vCPUs (AMD EPYC).", "r²SCAN+rVV10 single points in our DFT code, with a search for lower electronic states, 3 runs (84 to 168 atoms): 196 to 1,206 s each on 16 vCPUs (AMD EPYC, Intel Xeon).", "r²SCAN+rVV10 relaxations and elastic bands of the clean wall in the defect's cell, in our DFT code, with starts or steps proposed by the learned potential PET-MAD (168 atoms): 1,750 s on 16 vCPUs (AMD EPYC).", "r²SCAN+rVV10 relaxations of the defect with the wall at one place, in our DFT code, with starts or steps proposed by the learned potential PET-MAD, 6 runs (167 atoms): 258 to 787 s each on 16 vCPUs (AMD EPYC, Intel Xeon).", "r²SCAN+rVV10 relaxations in our DFT code, where the defect's forms at the wall's places differed, from each other's: 9 s on 16 vCPUs (Intel Xeon).", "a search by the learned potential PET-MAD for forms of the defect with one anion moved far, and r²SCAN+rVV10 relaxations in our DFT code of any low ones, 6 runs (167 atoms): 244 to 892 s each on 16 vCPUs (AMD EPYC, Intel Xeon).", "r²SCAN+rVV10 elastic bands of one step of the wall, in our DFT code, with starts or steps proposed by the learned potential PET-MAD, 3 runs (167 atoms): 968 to 1,979 s each on 16 vCPUs (AMD EPYC, Intel Xeon).", "r²SCAN relaxation of the unit cell in our DFT code, with starts or steps proposed by the learned potential PET-MAD, and its Berry phases (12 atoms): 49 s on 8 vCPUs (AMD EPYC).", "r²SCAN single points in our DFT code, with a search for lower electronic states, 2 runs (167 to 168 atoms): 416 to 1,434 s each on 16 vCPUs (AMD EPYC, Intel Xeon).", "PBEsol relaxation of the unit cell in our DFT code, with starts or steps proposed by the learned potential PET-MAD, and its Berry phases (12 atoms): 51 s on 8 vCPUs (AMD EPYC).", "PBEsol single points in our DFT code, with a search for lower electronic states, 2 runs (167 to 168 atoms): 216 to 264 s each on 16 vCPUs (AMD EPYC, Intel Xeon).", "LDA relaxation of the unit cell in our DFT code, with starts or steps proposed by the learned potential PET-MAD, and its Berry phases (12 atoms): 42 s on 8 vCPUs (AMD EPYC).", "LDA single points in our DFT code, with a search for lower electronic states, 2 runs (167 to 168 atoms): 222 to 343 s each on 16 vCPUs (AMD EPYC, Intel Xeon).", "HSE06 relaxation of the unit cell in our DFT code, with starts or steps proposed by the learned potential PET-MAD (12 atoms): 51 s on 8 vCPUs (AMD EPYC).", "HSE06 single points in our DFT code, with a search for lower electronic states (168 atoms): 2,705 s on 16 vCPUs (AMD EPYC).", "HSE06 single points in our DFT code, with a search for lower electronic states (167 atoms): 133 s on one H100."]}